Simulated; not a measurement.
{"formula": "In3MoO7", "space_group": "P2_1", "property": "refractive index and optical absorption", "method": {"name": "r²SCAN+U by independent particles, moved to HSE06's gap, without excitons, local fields, phonons or spin–orbit coupling", "program": "dft", "known_error": "We have no test on magnets, and in our tests on 54 other crystals with direct gaps over 1.2 eV, it missed the refractive index measured below the gap by 3% on average."}, "notes": ["Those differ slightly, which adds to the error of any difference between the runs, and can by itself fail a check.", "In a magnet one shift for all transitions is crude, and those within an ion's own shell, which colour many such crystals, are missing.", "Spin–orbit coupling, which is left out, may change the gap and this spectrum.", "The onsets share the error of HSE06's gap. In our one test on a magnet of a 4d or 5d metal HSE06's gap was about 2 eV wider than the measured one, and in 44 magnetic insulators of 3d metals it missed by 0.7 eV on average.", "The remaining notes are on the crystal's structure and ground state.", "The gap in r²SCAN+U may be too narrow, but a U on Mo or W can also open a gap in a crystal that is really a metal.", "r²SCAN+U can choose the wrong magnetic order, or give one to a crystal that really has none.", "A U can give moments to a compound with one d electron that really has none, as it does the metal SrVO₃, and VO₂, whose ions really pair.", "With a U, an order of the d orbitals can distort a crystal far more than it really does."], "caution": "Some of these results are doubtful; see the notes after them.", "structure": {"cell": {"a": 6.093, "b": 7.248, "c": 6.379, "beta": 108.63}, "sites": [["In", "2a", 0.0024, 0, 0.0234], ["In", "2a", 0.4616, 0.9893, 0.5022], ["In", "2a", 0.488, 0.25, 0.9779], ["Mo", "2a", 0.0016, 0.7556, 0.5032], ["O", "2a", 0.0684, 0.0001, 0.4133], ["O", "2a", 0.1045, 0.2291, 0.8473], ["O", "2a", 0.1137, 0.7788, 0.8334], ["O", "2a", 0.2871, 0.6898, 0.4997], ["O", "2a", 0.3188, 0.2743, 0.5548], ["O", "2a", 0.3809, 0.0032, 0.1576], ["O", "2a", 0.3875, 0.4919, 0.1466]], "relaxed_in": "r²SCAN+U (U = 2.7 eV on Mo)", "starting_structure": "a calculated one from the Alexandria database"}, "values": {"refractive_index_at_long_wavelengths": 2.3, "electronic_permittivity": 5.28, "refractive_index_at_589_nm": 2.5, "refractive_index_at_589_nm_by_polarisation": {"at 8° from c": 2.42, "along b": 2.43, "nearly perpendicular to the bc plane": 2.64}, "birefringence_at_long_wavelengths": 0.197, "birefringence_at_589_nm": 0.225, "abbe_number": null, "onset_of_direct_absorption_at_1_per_μm_eV": 2.2, "onset_above_band_gap_eV": 0.83, "onset_of_direct_absorption_at_10_per_μm_eV": 3.55, "direct_absorption_at_589_nm_per_μm": 0.19, "efficiency_of_an_ideal_solar_cell_0.5_μm_thick_by_direct_absorption_percent": 10.2}, "ground_state": {"method": "r²SCAN+U", "program": "dft", "energy_above_hull_meV_per_atom": 81, "magnetic_order": "ferromagnetic", "kind_of_order_is_decided_in_this_method": false}, "notes_on_the_results": {"notes": ["Every transition is moved up by 0.37 eV, which makes the least direct gap 1.95 eV, as in HSE06. The band gap in HSE06 is 1.37 eV, and without a phonon or the flip of a spin nothing is absorbed between the two.", "The transition across r²SCAN+U's least direct gap, at Γ, is forbidden or nearly so: its Kane energy 2|p|²/m is under 0.01 eV. The first transition at that point whose mean Kane energy is 1 eV or more lies 1.36 eV higher.", "The polarisations' onsets lie close together: their spread, from where one reaches 1 per μm to where all do, is 0.03 eV.", "Up to 9 eV, the mean ε₂, smoothed, has peaks of 0.75 at 2.5 eV, 5.3 at 4.7 eV and 4.3 at 7.4 eV.", "Light of 589 nm lies above the direct gap, so the index there is the real part of a complex one, which we haven't tested and which can change fast with the wavelength. The mean index rises by 0.0381 from 656 to 486 nm, for an Abbe number of 39.3, which doesn't count, since the crystal absorbs at or near those wavelengths.", "Sunlight (AM1.5G) offers 34.1 mA/cm² above the band gap of 1.37 eV, of which a film 500 nm thick on a mirror, with no reflection at its front, absorbs 10.7 by direct transitions. With only the radiative loss of a perfect absorber with that gap, a film's efficiency would be 10.2%.", "HSE06 can hold up moments and open a false gap in a compound of a 4d or 5d metal that is really a metal, as many ruthenates and molybdates are.", "The remaining notes are on the crystal's structure and ground state.", "The crystal's relaxation began in space group C222_1 with 22 atoms in the primitive cell, and didn't keep that symmetry.", "The magnetic order is undecided, since an order that lay near or below parallel spins in rougher runs has no final run on this structure."]}, "run_times": {"this_property": ["HSE06 single point with band energies (22 atoms, 32 k-points, bands at 8 k-points, spin-polarised): 2.3 min on 16 vCPUs (AMD EPYC).", "PBEsol+U single point, 2 runs (22 atoms, 8 k-points, spin-polarised): 11 to 12 s each on 4 vCPUs (AMD EPYC).", "PBEsol+U search for the lowest filling of the orbitals (22 atoms, 8 k-points, spin-polarised, light settings): 88 s on 4 vCPUs (AMD EPYC).", "HSE06 single point with band energies (22 atoms, 32 k-points, bands at 8 k-points, spin-polarised): 9.8 min on 16 vCPUs (AMD EPYC).", "r²SCAN+U single point with independent-particle optics, 2 runs (22 atoms, 144 k-points, spin-polarised): 2.0 min (1 k-point for the optics, 41 empty bands) and 33 min (71 empty bands) on 16 vCPUs (AMD EPYC).", "Together these used 13 vCPU-hours."]}}